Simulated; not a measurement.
{"formula": "YAg2Zn10", "space_group": "Fmmm", "property": "optical response and colour of a metal", "method": {"name": "r²SCAN", "program": "dft", "known_error": "In our tests on 21 metals, its reflectance near 633 nm missed the measured one by 4 percentage points in the median, but by 19 to 28 in copper, TiN and AuAl₂, and in an earlier test by 38 in VN."}, "notes": ["The spectrum is that of independent particles, without local fields or spin–orbit coupling. The free electrons' damping isn't calculated, but taken as 0.1 eV. The transitions between bands are smeared by 0.1 eV, and their lifetimes, which would smooth peaks and dips, are left out.", "A reflectance is a flat surface's at normal incidence, and the colour is that of its mirror reflection in daylight. They and ε are means over polarisations. The film is free-standing and has that mean ε, and the sunlight is AM1.5G. The sphere is far smaller than the wavelength, and a value for a range is a mean over photon energy. The dip is the lowest clear local minimum from 390 to 750 nm, and its place is only rough.", "The lowest plasmon is taken as the first energy at which ε₁ rises through zero with an ε₂ under 2, or under 5 if that zero is sharp. The strongest peak of energy loss can lie far higher. Over 8 eV ε₁ often grazes zero, so the plasmon can be many eV wide, and another zero could have counted. Its energy hasn't been tested against measurement."], "values": {"unscreened_plasma_energy_of_free_electrons_eV": 5.79, "least_unscreened_plasma_energy_over_polarisations_eV": 5.41, "polarisation_of_plasmon_and_onset": "along a", "lowest_plasmon_eV": 11.55, "interband_onset_eV": null, "reflectance_percent": {"450 nm": 63, "550 nm": 62, "633 nm": 63, "650 nm": 65}, "permittivity_at_633_nm": {"ε1": -8.7, "ε2": 18}, "dip_in_reflectance": {"wavelength_nm": 590, "reflectance_percent": 61}, "interband_ε2": {"0.5 eV": 111, "0.75 eV": 76, "1 eV": 45, "1.25 eV": 31, "1.5 eV": 23, "2 eV": 18, "3 eV": 15, "5 eV": 4.6}, "plasmonic_quality_−ε1/ε2_at_633_nm": 0.48, "colour_CIELAB": {"L*": 83, "a*": 0, "b*": -1, "C*": 1}, "sunlight_absorbed_by_an_opaque_piece_percent": 28, "daylight_through_a_10_nm_film_percent": 21, "width_of_hyperbolic_range_eV": 0.0, "absorption_of_a_small_sphere_in_water_um2_per_um3": {"400 to 700 nm": 14, "700 to 1350 nm": 3.3}, "mean_interband_ε2_from_800_to_2500_nm": 53}, "structure": {"cell": {"a": 5.298, "b": 12.381, "c": 12.635}, "sites": [["Y", "4a", 0, 0, 0], ["Ag", "8d", 0.25, 0, 0.25], ["Zn", "8e", 0.25, 0.25, 0], ["Zn", "16m", 0, 0.1095, 0.3949], ["Zn", "16m", 0, 0.1804, 0.1747]], "relaxed_in": "r²SCAN", "starting_structure": "a calculated one from the Alexandria database"}, "ground_state": {"method": "r²SCAN", "program": "dft", "energy_above_hull_meV_per_atom": 61, "magnetic_order": "none"}, "notes_on_the_results": {"notes": ["The free electrons' plasma energy is 5.79 eV (6.4 along a, 5.5 along b and 5.4 along c). The plasmon is given for light polarised along a, where the crystal conducts best. With the transitions between bands, the lowest plasmon lies at 11.55 eV, where that polarisation's ε₁ rises through zero and ε₂, with the free electrons' part, is 1.0.", "For light polarised along a, the ε₂ of the transitions between bands is already over 1 at 0.3 eV, the lowest energy that is looked at, so no onset is given. A clear window, in which it stays under 1 just above the plasmon, is looked for only where the plasmon lies under 5 eV.", "At 633 nm, depending on the polarisation, it reflects 64% along a, 62% along b and 64% along c, a contrast of 2 points.", "The absorption of a small sphere of it in water has no strong, clear peak between 0.5 and 5 eV, but rises to 90 μm² per μm³ by 5 eV. The sphere's plasmon needs ε₁ near −3.5 and a small ε₂."]}, "run_times": {"this_property": ["r²SCAN single point with independent-particle optics (13 atoms, 375 k-points, 156 bands, k·p interpolation between the k-points): 6.5 min on 4 vCPUs (Intel Xeon)."]}}